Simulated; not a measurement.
{"series": "A free film of polar orthorhombic (Pca2₁) HfO2 with (011) faces, 8 layers of cations thick, at +1.5% biaxial strain", "what_changes": "what cancels the polarisation's bound charge", "about": "These values are gathered from the members' own records, and the series may have further members that aren't given here. A pair of members is compared in the methods that have both. The methods disagree on it if two put it in opposite orders, each by more than any stated margin, and it's otherwise too close to tell if one is within that margin. Signs are counted likewise. A percentage is null where the mean size is within the margin. Agreement between methods doesn't show that they're right.", "quantities": [{"quantity": "the film's gap, in eV", "methods_and_checks": [{"for": ["nothing"], "about": "Single points, in VASP unless another code is named, on r²SCAN+rVV10 structures that the learned potential PET-MAD searched, at 0 K with static nuclei. One-shot HSE06 is HSE06's energy and levels on r²SCAN+rVV10's orbitals, without self-consistency. The crystals' ionisation energies in HSE06, one-shot or self-consistent, against 9 from photoemission on oxides and GaN: 7% off on average (our mark is 10%), and 3 are too large in size; the changes between them are 71% off (mark 50%), and 24 of 27 go the right way. This missed our marks. A search with twice the effort, from another seed, found a lower form, by over 0.02 J/m², in 0 of 40 bare films that keep their phase. The largest gain was 0.00 J/m², or 0% of their mean surface energy. The records give the forms so found, but a film with no such start may have missed as much. One-shot gaps are wider than self-consistent ones by 10% in TiO2, 32% in CeO2, and within 5% of them in our other compounds that had both."}, {"for": ["1 × (OH⁻ added on the polarisation's positive face and H⁺ added on its negative one)"], "about": "Single points, in VASP unless another code is named, on r²SCAN+rVV10 structures that the learned potential PET-MAD searched, at 0 K with static nuclei. One-shot HSE06 is HSE06's energy and levels on r²SCAN+rVV10's orbitals, without self-consistency. The crystals' ionisation energies in HSE06, one-shot or self-consistent, against 9 from photoemission on oxides and GaN: 7% off on average (our mark is 10%), and 3 are too large in size; the changes between them are 71% off (mark 50%), and 24 of 27 go the right way. This missed our marks. A search with twice the effort, from another seed, found a lower form, by over 0.02 J/m², in 3 of 34 films with an ending or moved ions that keep their phase. The largest gain was 0.09 J/m², or 8% of their mean surface energy. The records give the forms so found, but a film with no such start may have missed as much. With hydrogen on the faces, the levels depend on which of several nearly tied arrangements is lowest. In 33 of our first 94 watered films with several forms, those within 0.1 eV of each other differed by over 0.5 eV in the vacuum's step, and by up to 1.9 eV, or 30% of an ionisation energy. One-shot gaps are wider than self-consistent ones by 10% in TiO2, 32% in CeO2, and within 5% of them in our other compounds that had both."}], "members": [{"member": "nothing", "note": "A film that we count as having left this phase is 0.28 J/m² lower in r²SCAN+rVV10. Its faces have over 11 μC/cm² of uncancelled charge. Any faces with which it leaves its phase are passed over, so its faces needn't be those that it has at other thicknesses.", "r²SCAN+rVV10": 2.88, "one-shot HSE06": 3.91, "HSE06": 3.68}, {"member": "1 × (OH⁻ added on the polarisation's positive face and H⁺ added on its negative one)", "note": "The bare film that its change counts from is only metastable, 0.28 J/m² over one that has left the phase, in r²SCAN+rVV10.", "r²SCAN+rVV10": 3.9, "one-shot HSE06": 4.94, "HSE06": 4.69}], "agreement": {"margin": 0.05, "all methods": {"on_each_member's_sign": {"agree": 2, "disagree": 0}, "on_each_pair's_order": {"agree": 1, "disagree": 0}}, "one-shot HSE06 against r²SCAN+rVV10": {"on_each_member's_sign": {"agree": 2, "disagree": 0}, "on_each_pair's_order": {"agree": 1, "disagree": 0}, "mean_difference": 1.04, "mean_absolute_difference_as_percent_of_the_mean_size": 30.5, "mean_absolute_difference_in_changes_between_members_as_percent_of_their_mean_size": 1.0}, "HSE06 against r²SCAN+rVV10": {"on_each_member's_sign": {"agree": 2, "disagree": 0}, "on_each_pair's_order": {"agree": 1, "disagree": 0}, "mean_difference": 0.795, "mean_absolute_difference_as_percent_of_the_mean_size": 23.5, "mean_absolute_difference_in_changes_between_members_as_percent_of_their_mean_size": 1.0}}}, {"quantity": "the vacuum's level beside the polarisation's negative face, over that beside its positive one, in eV", "methods_and_checks": [{"for": ["nothing"], "about": "Single points, in VASP unless another code is named, on r²SCAN+rVV10 structures that the learned potential PET-MAD searched, at 0 K with static nuclei. One-shot HSE06 is HSE06's energy and levels on r²SCAN+rVV10's orbitals, without self-consistency. It hasn't been checked against measurements. A search with twice the effort, from another seed, found a lower form, by over 0.02 J/m², in 0 of 40 bare films that keep their phase. The largest gain was 0.00 J/m², or 0% of their mean surface energy. The records give the forms so found, but a film with no such start may have missed as much."}, {"for": ["1 × (OH⁻ added on the polarisation's positive face and H⁺ added on its negative one)"], "about": "Single points, in VASP unless another code is named, on r²SCAN+rVV10 structures that the learned potential PET-MAD searched, at 0 K with static nuclei. One-shot HSE06 is HSE06's energy and levels on r²SCAN+rVV10's orbitals, without self-consistency. It hasn't been checked against measurements. A search with twice the effort, from another seed, found a lower form, by over 0.02 J/m², in 3 of 34 films with an ending or moved ions that keep their phase. The largest gain was 0.09 J/m², or 8% of their mean surface energy. The records give the forms so found, but a film with no such start may have missed as much. With hydrogen on the faces, the levels depend on which of several nearly tied arrangements is lowest. In 33 of our first 94 watered films with several forms, those within 0.1 eV of each other differed by over 0.5 eV in the vacuum's step, and by up to 1.9 eV, or 30% of an ionisation energy."}], "members": [{"member": "nothing", "note": "A film that we count as having left this phase is 0.28 J/m² lower in r²SCAN+rVV10. Its faces have over 11 μC/cm² of uncancelled charge. Any faces with which it leaves its phase are passed over, so its faces needn't be those that it has at other thicknesses.", "r²SCAN+rVV10": 1.72, "r²SCAN": 1.72, "PBEsol": 1.56, "LDA": 1.55}, {"member": "1 × (OH⁻ added on the polarisation's positive face and H⁺ added on its negative one)", "note": "The bare film that its change counts from is only metastable, 0.28 J/m² over one that has left the phase, in r²SCAN+rVV10.", "r²SCAN+rVV10": -1.56, "r²SCAN": -1.58, "PBEsol": -1.41, "LDA": -1.35}], "agreement": {"margin": 0.05, "all methods": {"on_each_member's_sign": {"agree": 2, "disagree": 0}, "on_each_pair's_order": {"agree": 1, "disagree": 0}}, "r²SCAN against r²SCAN+rVV10": {"on_each_member's_sign": {"agree": 2, "disagree": 0}, "on_each_pair's_order": {"agree": 1, "disagree": 0}, "mean_difference": -0.01, "mean_absolute_difference_as_percent_of_the_mean_size": 0.6, "mean_absolute_difference_in_changes_between_members_as_percent_of_their_mean_size": 0.6}, "PBEsol against r²SCAN+rVV10": {"on_each_member's_sign": {"agree": 2, "disagree": 0}, "on_each_pair's_order": {"agree": 1, "disagree": 0}, "mean_difference": -0.005, "mean_absolute_difference_as_percent_of_the_mean_size": 9.5, "mean_absolute_difference_in_changes_between_members_as_percent_of_their_mean_size": 9.5}, "LDA against r²SCAN+rVV10": {"on_each_member's_sign": {"agree": 2, "disagree": 0}, "on_each_pair's_order": {"agree": 1, "disagree": 0}, "mean_difference": 0.02, "mean_absolute_difference_as_percent_of_the_mean_size": 11.6, "mean_absolute_difference_in_changes_between_members_as_percent_of_their_mean_size": 11.6}}}, {"quantity": "the polar shift in the film's middle, as a percentage of the crystal's", "methods_and_checks": [{"for": ["nothing"], "about": "Single points, in VASP unless another code is named, on r²SCAN+rVV10 structures that the learned potential PET-MAD searched, at 0 K with static nuclei. One-shot HSE06 is HSE06's energy and levels on r²SCAN+rVV10's orbitals, without self-consistency. It hasn't been checked against measurements. A search with twice the effort, from another seed, found a lower form, by over 0.02 J/m², in 0 of 40 bare films that keep their phase. The largest gain was 0.00 J/m², or 0% of their mean surface energy. The records give the forms so found, but a film with no such start may have missed as much."}, {"for": ["1 × (OH⁻ added on the polarisation's positive face and H⁺ added on its negative one)"], "about": "Single points, in VASP unless another code is named, on r²SCAN+rVV10 structures that the learned potential PET-MAD searched, at 0 K with static nuclei. One-shot HSE06 is HSE06's energy and levels on r²SCAN+rVV10's orbitals, without self-consistency. It hasn't been checked against measurements. A search with twice the effort, from another seed, found a lower form, by over 0.02 J/m², in 3 of 34 films with an ending or moved ions that keep their phase. The largest gain was 0.09 J/m², or 8% of their mean surface energy. The records give the forms so found, but a film with no such start may have missed as much. With hydrogen on the faces, the levels depend on which of several nearly tied arrangements is lowest. In 33 of our first 94 watered films with several forms, those within 0.1 eV of each other differed by over 0.5 eV in the vacuum's step, and by up to 1.9 eV, or 30% of an ionisation energy."}], "members": [{"member": "nothing", "note": "A film that we count as having left this phase is 0.28 J/m² lower in r²SCAN+rVV10. Its faces have over 11 μC/cm² of uncancelled charge. Any faces with which it leaves its phase are passed over, so its faces needn't be those that it has at other thicknesses.", "r²SCAN+rVV10": 40.0}, {"member": "1 × (OH⁻ added on the polarisation's positive face and H⁺ added on its negative one)", "note": "The bare film that its change counts from is only metastable, 0.28 J/m² over one that has left the phase, in r²SCAN+rVV10.", "r²SCAN+rVV10": 108.0}]}]}